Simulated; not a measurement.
{"material": "amorphous Ge₀.₇Zr₀.₃O₂ on GaN", "family": "amorphous insulators on GaN and silicon carbide", "design": {"channel": "GaN", "host": "Ge", "guest": "Zr", "share": 0.3, "nitrogen": 0}, "what": "one periodic stack of amorphous Ge₀.₇Zr₀.₃O₂ and GaN(0001), with two interfaces", "formula": "Ga120Zr12Ge28H18N120O89", "method": "Quenched from the melt with the learned potential PET-MAD, and partly relaxed in r²SCAN with the channel's inner planes held. The barriers use this stack's line-up, HSE06 edges for the channel, and dielectric-dependent PBE0 edges for the vibrating glass. The channel is two mirrored halves, whose backs are capped with hydrogen and face each other across a gap.", "check_against_measurements": {"summary": "Barriers for holes were compared with 18 photoemission values from three groups, mostly of simple oxides on GaN. A change of insulator within one group's values was 0.63 eV off, against 1.03 eV for predicting no change, but among the metal oxides alone it was hardly better than predicting no change. Barriers for electrons failed the same check (1.6 eV off, no better than no change), and oxynitrides, the interface's own dipole and the other properties are unchecked.", "properties": {"barrier for holes": {"bar": "missed, with an error in a change of 0.63 eV, where 0.5 was allowed and predicting no change gives 1.03", "least_change_taken_as_resolved": "0.65 eV"}}, "failed": {"barrier for electrons": "an error in a change of 1.63 eV, against a bar of 0.50 and 1.60 for predicting no change"}}, "known_limit": "Against 12 measured cases on GaN and SiC, ten of this method's conduction edges were within about 0.8 eV, as often high as low. MgO's was about 3 eV too low, and that of an oxide of Al and Ti 1.5 eV too high. So a change in the barrier for electrons between insulators was no better than predicting none.", "caveats": ["By our own rule, a cell is partly crystallised if its cations' strongest Bragg peak is over half a perfect crystal's. Glassy ones have 0.15 to 0.4 of it, and some lie between.", "The hybrid's gaps of these glasses can miss those of real films by about 2 eV either way. Silica's is 9.9 eV against a measured 8.9 (Afanas'ev and Stesmans, 2000), and MgO's barriers on GaN are 2.3 eV for holes and 0.1 for electrons, against a measured 1.2 and 2.8 (Supardan and colleagues, 2019)."], "quench_ps": 13.8, "partly_crystallised": false, "strongest_bragg_peak_of_the_cations": 0.282, "barriers_ev": {"electrons": 0.948, "holes": 2.239}, "r2scan_gap_at_one_k_point_ev": 2.131, "largest_force_left_ev_angstrom": 0.017, "structure_from_learned_potential": {"lattice_angstrom": [[9.567, 5.524, 0.0], [-9.567, 5.524, 0.0], [0.0, 0.0, 49.021]], "sites_fractional": [["Ga", 0.9866, 0.487, 0.5713], ["Ga", 0.1575, 0.83, 0.5727], ["Ga", 0.9928, 0.9948, 0.5727], ["Ga", 0.1624, 0.3344, 0.5745], ["Ga", 0.3292, 0.6651, 0.5724], ["Ga", 0.3309, 0.1631, 0.5751], ["Ga", 0.4961, 0.5008, 0.5723], ["Ga", 0.6629, 0.8336, 0.5701], ["Ga", 0.4948, 0.9992, 0.5733], ["Ga", 0.66, 0.3324, 0.5712], ["Ga", 0.8277, 0.6634, 0.5722], ["Ga", 0.8325, 0.1614, 0.5707], ["N", 0.1578, 0.6601, 0.5609], ["N", 0.3276, 0.9964, 0.5598], ["N", 0.1637, 0.1654, 0.5619], ["N", 0.3285, 0.4975, 0.5594], ["N", 0.495, 0.8344, 0.5589], ["N", 0.4929, 0.3319, 0.5597], ["N", 0.6629, 0.6659, 0.5586], ["N", 0.8303, 0.9959, 0.5577], ["N", 0.6645, 0.1662, 0.5598], ["N", 0.8267, 0.4969, 0.5583], ["N", 0.9921, 0.8297, 0.5587], ["N", 0.998, 0.3269, 0.558], ["Ga", 0.1656, 0.6661, 0.5202], ["Ga", 0.3327, 0.0, 0.5201], ["Ga", 0.1667, 0.167, 0.5209], ["Ga", 0.3324, 0.4993, 0.5198], ["Ga", 0.4991, 0.8339, 0.5194], ["Ga", 0.4983, 0.333, 0.5198], ["Ga", 0.6665, 0.6663, 0.5192], ["Ga", 0.8335, 0.9994, 0.5187], ["Ga", 0.6663, 0.1664, 0.5197], ["Ga", 0.8325, 0.4998, 0.519], ["Ga", 0.9988, 0.8329, 0.5195], ["Ga", 0.0006, 0.3324, 0.519], ["N", 0.0, 0.5, 0.5063], ["N", 0.1667, 0.8333, 0.5063], ["N", 0.0, 0.0, 0.5063], ["N", 0.1667, 0.3333, 0.5063], ["N", 0.3333, 0.6667, 0.5063], ["N", 0.3333, 0.1667, 0.5063], ["N", 0.5, 0.5, 0.5063], ["N", 0.6667, 0.8333, 0.5063], ["N", 0.5, 0.0, 0.5063], ["N", 0.6667, 0.3333, 0.5063], ["N", 0.8333, 0.6667, 0.5063], ["N", 0.8333, 0.1667, 0.5063], ["Ga", 0.0, 0.5, 0.4664], ["Ga", 0.1667, 0.8333, 0.4664], ["Ga", 0.0, 0.0, 0.4664], ["Ga", 0.1667, 0.3333, 0.4664], ["Ga", 0.3333, 0.6667, 0.4664], ["Ga", 0.3333, 0.1667, 0.4664], ["Ga", 0.5, 0.5, 0.4664], ["Ga", 0.6667, 0.8333, 0.4664], ["Ga", 0.5, 0.0, 0.4664], ["Ga", 0.6667, 0.3333, 0.4664], ["Ga", 0.8333, 0.6667, 0.4664], ["Ga", 0.8333, 0.1667, 0.4664], ["N", 0.1667, 0.6667, 0.4533], ["N", 0.3333, 1.0, 0.4533], ["N", 0.1667, 0.1667, 0.4533], ["N", 0.3333, 0.5, 0.4533], ["N", 0.5, 0.8333, 0.4533], ["N", 0.5, 0.3333, 0.4533], ["N", 0.6667, 0.6667, 0.4533], ["N", 0.8333, 1.0, 0.4533], ["N", 0.6667, 0.1667, 0.4533], ["N", 0.8333, 0.5, 0.4533], ["N", 0.0, 0.8333, 0.4533], ["N", 1.0, 0.3333, 0.4533], ["Ga", 0.1667, 0.6667, 0.4134], ["Ga", 0.3333, 1.0, 0.4134], ["Ga", 0.1667, 0.1667, 0.4134], ["Ga", 0.3333, 0.5, 0.4134], ["Ga", 0.5, 0.8333, 0.4134], ["Ga", 0.5, 0.3333, 0.4134], ["Ga", 0.6667, 0.6667, 0.4134], ["Ga", 0.8333, 1.0, 0.4134], ["Ga", 0.6667, 0.1667, 0.4134], ["Ga", 0.8333, 0.5, 0.4134], ["Ga", 0.0, 0.8333, 0.4134], ["Ga", 1.0, 0.3333, 0.4134], ["N", 0.0, 0.5, 0.4004], ["N", 0.1667, 0.8333, 0.4004], ["N", 0.0, 0.0, 0.4004], ["N", 0.1667, 0.3333, 0.4004], ["N", 0.3333, 0.6667, 0.4004], ["N", 0.3333, 0.1667, 0.4004], ["N", 0.5, 0.5, 0.4004], ["N", 0.6667, 0.8333, 0.4004], ["N", 0.5, 0.0, 0.4004], ["N", 0.6667, 0.3333, 0.4004], ["N", 0.8333, 0.6667, 0.4004], ["N", 0.8333, 0.1667, 0.4004], ["Ga", 0.0, 0.5, 0.3604], ["Ga", 0.1667, 0.8333, 0.3604], ["Ga", 0.0, 0.0, 0.3604], ["Ga", 0.1667, 0.3333, 0.3604], ["Ga", 0.3333, 0.6667, 0.3604], ["Ga", 0.3333, 0.1667, 0.3604], ["Ga", 0.5, 0.5, 0.3604], ["Ga", 0.6667, 0.8333, 0.3604], ["Ga", 0.5, 0.0, 0.3604], ["Ga", 0.6667, 0.3333, 0.3604], ["Ga", 0.8333, 0.6667, 0.3604], ["Ga", 0.8333, 0.1667, 0.3604], ["N", 0.1667, 0.6667, 0.3474], ["N", 0.3333, 1.0, 0.3474], ["N", 0.1667, 0.1667, 0.3474], ["N", 0.3333, 0.5, 0.3474], ["N", 0.5, 0.8333, 0.3474], ["N", 0.5, 0.3333, 0.3474], ["N", 0.6667, 0.6667, 0.3474], ["N", 0.8333, 1.0, 0.3474], ["N", 0.6667, 0.1667, 0.3474], ["N", 0.8333, 0.5, 0.3474], ["N", 0.0, 0.8333, 0.3474], ["N", 1.0, 0.3333, 0.3474], ["H", 0.3333, 1.0, 0.3266], ["H", 0.1667, 0.1667, 0.3266], ["H", 0.3333, 0.5, 0.3266], ["H", 0.5, 0.8333, 0.3266], ["H", 0.6667, 0.6667, 0.3266], ["H", 0.6667, 0.1667, 0.3266], ["H", 0.8333, 0.5, 0.3266], ["H", 0.0, 0.8333, 0.3266], ["H", 1.0, 0.3333, 0.3266], ["Ga", 0.999, 0.4987, 0.9997], ["Ga", 0.1673, 0.833, 0.9999], ["Ga", 0.9994, 0.9972, 0.0012], ["Ga", 0.1649, 0.332, 0.9993], ["Ga", 0.3323, 0.6665, 0.001], ["Ga", 0.3401, 0.1664, 0.0], ["Ga", 0.4919, 0.4932, 0.0004], ["Ga", 0.6666, 0.8341, 0.0003], ["Ga", 0.4923, 0.9931, 0.9976], ["Ga", 0.6654, 0.3332, 0.9991], ["Ga", 0.8303, 0.6614, 0.0045], ["Ga", 0.8317, 0.1641, 0.0006], ["N", 0.1649, 0.6659, 0.0131], ["N", 0.3312, 0.9965, 0.0134], ["N", 0.1696, 0.1665, 0.0117], ["N", 0.3293, 0.4986, 0.0136], ["N", 0.4993, 0.8308, 0.0135], ["N", 0.5039, 0.3349, 0.0143], ["N", 0.6615, 0.6633, 0.0125], ["N", 0.8337, 0.9985, 0.0139], ["N", 0.6604, 0.1633, 0.0113], ["N", 0.8321, 0.4938, 0.0136], ["N", 0.9991, 0.8303, 0.0144], ["N", 0.9972, 0.3314, 0.0133], ["Ga", 0.1664, 0.6669, 0.0528], ["Ga", 0.3336, 0.9994, 0.0526], ["Ga", 0.1679, 0.1673, 0.0523], ["Ga", 0.3326, 0.4998, 0.0529], ["Ga", 0.4998, 0.8334, 0.0528], ["Ga", 0.501, 0.3337, 0.0532], ["Ga", 0.6647, 0.6662, 0.0529], ["Ga", 0.8334, 0.9999, 0.0532], ["Ga", 0.6648, 0.1659, 0.0519], ["Ga", 0.8332, 0.4977, 0.0533], ["Ga", 0.0012, 0.8338, 0.0536], ["Ga", 0.9999, 0.3332, 0.0527], ["N", 0.0, 0.5, 0.066], ["N", 0.1667, 0.8333, 0.066], ["N", 0.0, 0.0, 0.066], ["N", 0.1667, 0.3333, 0.066], ["N", 0.3333, 0.6667, 0.066], ["N", 0.3333, 0.1667, 0.066], ["N", 0.5, 0.5, 0.066], ["N", 0.6667, 0.8333, 0.066], ["N", 0.5, 0.0, 0.066], ["N", 0.6667, 0.3333, 0.066], ["N", 0.8333, 0.6667, 0.066], ["N", 0.8333, 0.1667, 0.066], ["Ga", 0.0, 0.5, 0.106], ["Ga", 0.1667, 0.8333, 0.106], ["Ga", 0.0, 0.0, 0.106], ["Ga", 0.1667, 0.3333, 0.106], ["Ga", 0.3333, 0.6667, 0.106], ["Ga", 0.3333, 0.1667, 0.106], ["Ga", 0.5, 0.5, 0.106], ["Ga", 0.6667, 0.8333, 0.106], ["Ga", 0.5, 0.0, 0.106], ["Ga", 0.6667, 0.3333, 0.106], ["Ga", 0.8333, 0.6667, 0.106], ["Ga", 0.8333, 0.1667, 0.106], ["N", 0.1667, 0.6667, 0.119], ["N", 0.3333, 1.0, 0.119], ["N", 0.1667, 0.1667, 0.119], ["N", 0.3333, 0.5, 0.119], ["N", 0.5, 0.8333, 0.119], ["N", 0.5, 0.3333, 0.119], ["N", 0.6667, 0.6667, 0.119], ["N", 0.8333, 1.0, 0.119], ["N", 0.6667, 0.1667, 0.119], ["N", 0.8333, 0.5, 0.119], ["N", 0.0, 0.8333, 0.119], ["N", 1.0, 0.3333, 0.119], ["Ga", 0.1667, 0.6667, 0.1589], ["Ga", 0.3333, 1.0, 0.1589], ["Ga", 0.1667, 0.1667, 0.1589], ["Ga", 0.3333, 0.5, 0.1589], ["Ga", 0.5, 0.8333, 0.1589], ["Ga", 0.5, 0.3333, 0.1589], ["Ga", 0.6667, 0.6667, 0.1589], ["Ga", 0.8333, 1.0, 0.1589], ["Ga", 0.6667, 0.1667, 0.1589], ["Ga", 0.8333, 0.5, 0.1589], ["Ga", 0.0, 0.8333, 0.1589], ["Ga", 1.0, 0.3333, 0.1589], ["N", 0.0, 0.5, 0.172], ["N", 0.1667, 0.8333, 0.172], ["N", 0.0, 0.0, 0.172], ["N", 0.1667, 0.3333, 0.172], ["N", 0.3333, 0.6667, 0.172], ["N", 0.3333, 0.1667, 0.172], ["N", 0.5, 0.5, 0.172], ["N", 0.6667, 0.8333, 0.172], ["N", 0.5, 0.0, 0.172], ["N", 0.6667, 0.3333, 0.172], ["N", 0.8333, 0.6667, 0.172], ["N", 0.8333, 0.1667, 0.172], ["Ga", 0.0, 0.5, 0.2119], ["Ga", 0.1667, 0.8333, 0.2119], ["Ga", 0.0, 0.0, 0.2119], ["Ga", 0.1667, 0.3333, 0.2119], ["Ga", 0.3333, 0.6667, 0.2119], ["Ga", 0.3333, 0.1667, 0.2119], ["Ga", 0.5, 0.5, 0.2119], ["Ga", 0.6667, 0.8333, 0.2119], ["Ga", 0.5, 0.0, 0.2119], ["Ga", 0.6667, 0.3333, 0.2119], ["Ga", 0.8333, 0.6667, 0.2119], ["Ga", 0.8333, 0.1667, 0.2119], ["N", 0.1667, 0.6667, 0.225], ["N", 0.3333, 1.0, 0.225], ["N", 0.1667, 0.1667, 0.225], ["N", 0.3333, 0.5, 0.225], ["N", 0.5, 0.8333, 0.225], ["N", 0.5, 0.3333, 0.225], ["N", 0.6667, 0.6667, 0.225], ["N", 0.8333, 1.0, 0.225], ["N", 0.6667, 0.1667, 0.225], ["N", 0.8333, 0.5, 0.225], ["N", 0.0, 0.8333, 0.225], ["N", 1.0, 0.3333, 0.225], ["H", 0.3333, 1.0, 0.2458], ["H", 0.1667, 0.1667, 0.2458], ["H", 0.3333, 0.5, 0.2458], ["H", 0.5, 0.8333, 0.2458], ["H", 0.6667, 0.6667, 0.2458], ["H", 0.6667, 0.1667, 0.2458], ["H", 0.8333, 0.5, 0.2458], ["H", 0.0, 0.8333, 0.2458], ["H", 1.0, 0.3333, 0.2458], ["O", 0.0874, 0.103, 0.714], ["O", 0.519, 0.5356, 0.6097], ["Ge", 0.5, 0.6763, 0.6221], ["O", 0.4382, 0.2835, 0.8579], ["Ge", 0.6728, 0.8329, 0.7288], ["Ge", 0.1502, 0.4898, 0.95], ["O", 0.6809, 0.3886, 0.959], ["O", 0.6052, 0.9003, 0.7933], ["O", 0.7139, 0.0232, 0.6532], ["O", 0.9231, 0.2851, 0.6526], ["Ge", 0.7066, 0.4932, 0.6283], ["Ge", 0.5748, 0.6043, 0.9011], ["O", 0.5719, 0.6528, 0.7169], ["Ge", 0.9988, 0.8298, 0.9519], ["Zr", 0.7398, 0.2212, 0.6318], ["O", 0.7053, 0.6512, 0.878], ["Ge", 0.778, 0.9179, 0.7914], ["O", 0.4502, 0.9233, 0.9632], ["O", 0.8091, 0.4388, 0.6487], ["Ge", 0.7915, 0.5536, 0.9369], ["O", 0.8441, 0.1249, 0.7025], ["O", 0.509, 0.0329, 0.6106], ["Zr", 0.0612, 0.8979, 0.6394], ["O", 0.9567, 0.9146, 0.865], ["O", 0.9792, 0.965, 0.9641], ["Zr", 0.984, 0.3025, 0.8318], ["O", 0.2515, 0.9901, 0.834], ["O", 0.692, 0.2312, 0.7063], ["O", 0.9179, 0.7438, 0.9212], ["Ge", 0.4432, 0.5242, 0.7394], ["Ge", 0.4047, 0.0744, 0.633], ["O", 0.1518, 0.8386, 0.9621], ["O", 0.4034, 0.8224, 0.8896], ["Zr", 0.2851, 0.8686, 0.8596], ["O", 0.655, 0.2293, 0.8857], ["O", 0.9311, 0.3973, 0.8614], ["O", 0.8472, 0.0422, 0.8222], ["Ge", 0.8371, 0.357, 0.8908], ["O", 0.4381, 0.4355, 0.9652], ["O", 0.9234, 0.1478, 0.8687], ["O", 0.8686, 0.569, 0.7858], ["Ge", 0.4957, 0.333, 0.949], ["O", 0.3412, 0.1616, 0.6125], ["Ge", 0.8125, 0.9701, 0.6298], ["O", 0.8949, 0.6403, 0.8403], ["O", 0.4492, 0.2822, 0.9149], ["O", 0.6279, 0.4903, 0.8157], ["O", 0.6242, 0.9895, 0.9216], ["O", 0.1844, 0.3926, 0.8588], ["O", 0.1271, 0.8423, 0.6085], ["O", 0.134, 0.2245, 0.8175], ["O", 0.3062, 0.641, 0.9627], ["O", 0.5543, 0.1428, 0.6568], ["O", 0.9556, 0.9707, 0.6101], ["Zr", 0.3006, 0.5989, 0.7968], ["Zr", 0.3304, 0.3558, 0.8377], ["Ge", 0.4914, 0.9389, 0.8097], ["O", 0.9033, 0.3741, 0.7541], ["O", 0.5254, 0.7031, 0.9193], ["O", 0.3376, 0.7753, 0.8192], ["Zr", 0.9009, 0.3408, 0.7148], ["O", 0.1591, 0.0248, 0.7825], ["Ge", 0.4806, 0.2178, 0.8856], ["O", 0.152, 0.2616, 0.9075], ["O", 0.6274, 0.5113, 0.6577], ["O", 0.1601, 0.3655, 0.6119], ["O", 0.3558, 0.6775, 0.6093], ["O", 0.8193, 0.638, 0.6093], ["Ge", 0.0959, 0.1433, 0.7843], ["O", 0.8801, 0.0162, 0.9197], ["O", 0.1156, 0.7622, 0.8784], ["Ge", 0.846, 0.971, 0.8541], ["O", 0.3875, 0.2553, 0.8028], ["O", 0.9046, 0.2852, 0.9141], ["O", 0.5782, 0.9101, 0.7182], ["O", 0.8205, 0.151, 0.9637], ["Ge", 0.8195, 0.3893, 0.7821], ["O", 0.6366, 0.2993, 0.7761], ["Zr", 0.6659, 0.6853, 0.6745], ["O", 0.091, 0.3614, 0.7128], ["Zr", 0.5845, 0.9947, 0.8813], ["O", 0.9901, 0.0479, 0.6591], ["O", 0.0104, 0.5078, 0.9615], ["O", 0.7176, 0.8096, 0.7608], ["Zr", 0.9165, 0.7253, 0.8764], ["O", 0.9246, 0.4017, 0.6053], ["O", 0.4133, 0.4854, 0.884], ["Ge", 0.3057, 0.0643, 0.8022], ["O", 0.6284, 0.5321, 0.928], ["O", 0.1092, 0.5645, 0.6474], ["O", 0.116, 0.4654, 0.808], ["O", 0.6641, 0.8455, 0.9627], ["O", 0.187, 0.2812, 0.7616], ["O", 0.6797, 0.8953, 0.8677], ["Ge", 0.8014, 0.6313, 0.8117], ["O", 0.5083, 0.6904, 0.6575], ["Ge", 0.5494, 0.3828, 0.7873], ["Zr", 0.6361, 0.0591, 0.6889], ["O", 0.3964, 0.0376, 0.886], ["O", 0.8455, 0.5043, 0.9061], ["O", 0.2609, 0.9819, 0.6544], ["O", 0.1417, 0.3402, 0.9623], ["O", 0.9229, 0.0563, 0.7734], ["O", 0.2057, 0.5374, 0.9149], ["O", 0.8346, 0.2957, 0.8091], ["O", 0.9517, 0.5213, 0.6983], ["O", 0.4228, 0.0183, 0.7882], ["Ge", 0.9695, 0.5679, 0.6644], ["O", 0.4025, 0.5265, 0.8169], ["O", 0.8045, 0.7935, 0.8105], ["O", 0.3505, 0.3843, 0.7173], ["O", 0.8064, 0.8667, 0.7035], ["O", 0.8152, 0.1161, 0.6079], ["O", 0.7919, 0.8167, 0.6483], ["Ge", 0.9714, 0.1765, 0.9038], ["O", 0.6523, 0.8356, 0.6085], ["O", 0.4143, 0.1727, 0.9663], ["O", 0.5392, 0.4797, 0.7611], ["O", 0.9733, 0.7265, 0.6628], ["O", 0.3607, 0.5962, 0.7582], ["O", 0.5241, 0.0112, 0.8422], ["Ge", 0.94, 0.0448, 0.6926], ["Ge", 0.0492, 0.4053, 0.6295], ["Ge", 0.1723, 0.2775, 0.7254], ["O", 0.6432, 0.3322, 0.6098], ["Ge", 0.2395, 0.4309, 0.8931], ["O", 0.8601, 0.6629, 0.9669], ["Zr", 0.4308, 0.7998, 0.9335], ["Ge", 0.7564, 0.0018, 0.9447]]}, "structure_after_r2scan": {"lattice_angstrom": [[9.567, 5.524, 0.0], [-9.567, 5.524, 0.0], [0.0, 0.0, 49.021]], "sites_fractional": [["Ga", 0.9927, 0.4913, 0.571], ["Ga", 0.1626, 0.8347, 0.5727], ["Ga", 0.9979, 0.9983, 0.5733], ["Ga", 0.1674, 0.3373, 0.574], ["Ga", 0.3333, 0.6685, 0.572], ["Ga", 0.3363, 0.1657, 0.5754], ["Ga", 0.4993, 0.5035, 0.5722], ["Ga", 0.6657, 0.8347, 0.5691], ["Ga", 0.4997, 0.0024, 0.5731], ["Ga", 0.6649, 0.3358, 0.5715], ["Ga", 0.8325, 0.6669, 0.5717], ["Ga", 0.8356, 0.1645, 0.5697], ["N", 0.1622, 0.6642, 0.5608], ["N", 0.3329, 0.0002, 0.5596], ["N", 0.1685, 0.1678, 0.562], ["N", 0.3324, 0.5009, 0.5591], ["N", 0.499, 0.8372, 0.5586], ["N", 0.4978, 0.335, 0.56], ["N", 0.6666, 0.6677, 0.5584], ["N", 0.8343, 0.9981, 0.5579], ["N", 0.6682, 0.1698, 0.5594], ["N", 0.8315, 0.4997, 0.5585], ["N", 0.9962, 0.8337, 0.5587], ["N", 0.0021, 0.33, 0.5578], ["Ga", 0.1662, 0.6668, 0.5201], ["Ga", 0.3334, 0.0005, 0.52], ["Ga", 0.1674, 0.1672, 0.5209], ["Ga", 0.333, 0.4997, 0.5196], ["Ga", 0.4994, 0.8343, 0.5191], ["Ga", 0.4989, 0.3332, 0.5199], ["Ga", 0.6668, 0.6663, 0.519], ["Ga", 0.8343, 0.9996, 0.5187], ["Ga", 0.6664, 0.167, 0.5195], ["Ga", 0.833, 0.5001, 0.5191], ["Ga", 0.9993, 0.8336, 0.5195], ["Ga", 0.0012, 0.333, 0.5188], ["N", 0.0, 0.5, 0.5063], ["N", 0.1667, 0.8333, 0.5063], ["N", 0.0, 0.0, 0.5063], ["N", 0.1667, 0.3333, 0.5063], ["N", 0.3333, 0.6667, 0.5063], ["N", 0.3333, 0.1667, 0.5063], ["N", 0.5, 0.5, 0.5063], ["N", 0.6667, 0.8333, 0.5063], ["N", 0.5, 0.0, 0.5063], ["N", 0.6667, 0.3333, 0.5063], ["N", 0.8333, 0.6667, 0.5063], ["N", 0.8333, 0.1667, 0.5063], ["Ga", 0.0, 0.5, 0.4664], ["Ga", 0.1667, 0.8333, 0.4664], ["Ga", 0.0, 0.0, 0.4664], ["Ga", 0.1667, 0.3333, 0.4664], ["Ga", 0.3333, 0.6667, 0.4664], ["Ga", 0.3333, 0.1667, 0.4664], ["Ga", 0.5, 0.5, 0.4664], ["Ga", 0.6667, 0.8333, 0.4664], ["Ga", 0.5, 0.0, 0.4664], ["Ga", 0.6667, 0.3333, 0.4664], ["Ga", 0.8333, 0.6667, 0.4664], ["Ga", 0.8333, 0.1667, 0.4664], ["N", 0.1667, 0.6667, 0.4533], ["N", 0.3333, 1.0, 0.4533], ["N", 0.1667, 0.1667, 0.4533], ["N", 0.3333, 0.5, 0.4533], ["N", 0.5, 0.8333, 0.4533], ["N", 0.5, 0.3333, 0.4533], ["N", 0.6667, 0.6667, 0.4533], ["N", 0.8333, 1.0, 0.4533], ["N", 0.6667, 0.1667, 0.4533], ["N", 0.8333, 0.5, 0.4533], ["N", 0.0, 0.8333, 0.4533], ["N", 1.0, 0.3333, 0.4533], ["Ga", 0.1667, 0.6667, 0.4134], ["Ga", 0.3333, 1.0, 0.4134], ["Ga", 0.1667, 0.1667, 0.4134], ["Ga", 0.3333, 0.5, 0.4134], ["Ga", 0.5, 0.8333, 0.4134], ["Ga", 0.5, 0.3333, 0.4134], ["Ga", 0.6667, 0.6667, 0.4134], ["Ga", 0.8333, 1.0, 0.4134], ["Ga", 0.6667, 0.1667, 0.4134], ["Ga", 0.8333, 0.5, 0.4134], ["Ga", 0.0, 0.8333, 0.4134], ["Ga", 1.0, 0.3333, 0.4134], ["N", 0.0, 0.5, 0.4004], ["N", 0.1667, 0.8333, 0.4004], ["N", 0.0, 0.0, 0.4004], ["N", 0.1667, 0.3333, 0.4004], ["N", 0.3333, 0.6667, 0.4004], ["N", 0.3333, 0.1667, 0.4004], ["N", 0.5, 0.5, 0.4004], ["N", 0.6667, 0.8333, 0.4004], ["N", 0.5, 0.0, 0.4004], ["N", 0.6667, 0.3333, 0.4004], ["N", 0.8333, 0.6667, 0.4004], ["N", 0.8333, 0.1667, 0.4004], ["Ga", 0.0, 0.5, 0.3604], ["Ga", 0.1667, 0.8333, 0.3604], ["Ga", 0.0, 0.0, 0.3604], ["Ga", 0.1667, 0.3333, 0.3604], ["Ga", 0.3333, 0.6667, 0.3604], ["Ga", 0.3333, 0.1667, 0.3604], ["Ga", 0.5, 0.5, 0.3604], ["Ga", 0.6667, 0.8333, 0.3604], ["Ga", 0.5, 0.0, 0.3604], ["Ga", 0.6667, 0.3333, 0.3604], ["Ga", 0.8333, 0.6667, 0.3604], ["Ga", 0.8333, 0.1667, 0.3604], ["N", 0.1667, 0.6667, 0.3474], ["N", 0.3333, 1.0, 0.3474], ["N", 0.1667, 0.1667, 0.3474], ["N", 0.3333, 0.5, 0.3474], ["N", 0.5, 0.8333, 0.3474], ["N", 0.5, 0.3333, 0.3474], ["N", 0.6667, 0.6667, 0.3474], ["N", 0.8333, 1.0, 0.3474], ["N", 0.6667, 0.1667, 0.3474], ["N", 0.8333, 0.5, 0.3474], ["N", 0.0, 0.8333, 0.3474], ["N", 1.0, 0.3333, 0.3474], ["H", 0.3333, 1.0, 0.3266], ["H", 0.1667, 0.1667, 0.3266], ["H", 0.3333, 0.5, 0.3266], ["H", 0.5, 0.8333, 0.3266], ["H", 0.6667, 0.6667, 0.3266], ["H", 0.6667, 0.1667, 0.3266], ["H", 0.8333, 0.5, 0.3266], ["H", 0.0, 0.8333, 0.3266], ["H", 1.0, 0.3333, 0.3266], ["Ga", 0.0035, 0.5013, 0.9993], ["Ga", 0.1684, 0.8374, 0.9999], ["Ga", 0.9969, 0.9981, 0.0021], ["Ga", 0.1665, 0.3336, 0.9992], ["Ga", 0.3352, 0.6687, 0.0012], ["Ga", 0.3426, 0.1685, 0.0002], ["Ga", 0.4952, 0.4955, 0.0], ["Ga", 0.6672, 0.8351, 0.001], ["Ga", 0.4951, 0.9963, 0.9974], ["Ga", 0.6678, 0.3349, 0.999], ["Ga", 0.8321, 0.6624, 0.0042], ["Ga", 0.8352, 0.1663, 0.0007], ["N", 0.1676, 0.6699, 0.0127], ["N", 0.3339, 0.999, 0.0134], ["N", 0.1697, 0.1666, 0.0114], ["N", 0.3322, 0.4998, 0.0134], ["N", 0.5008, 0.8333, 0.0135], ["N", 0.5065, 0.3375, 0.0144], ["N", 0.6644, 0.6651, 0.0126], ["N", 0.8328, 0.9995, 0.0146], ["N", 0.6644, 0.1658, 0.0109], ["N", 0.8356, 0.4958, 0.0132], ["N", 0.9995, 0.8321, 0.0143], ["N", 0.0008, 0.3345, 0.0132], ["Ga", 0.1667, 0.6673, 0.0527], ["Ga", 0.3339, 0.9997, 0.0527], ["Ga", 0.1679, 0.1675, 0.0524], ["Ga", 0.3332, 0.4999, 0.0529], ["Ga", 0.4999, 0.8338, 0.0529], ["Ga", 0.5014, 0.3342, 0.0533], ["Ga", 0.6651, 0.6663, 0.053], ["Ga", 0.8329, 0.9999, 0.0537], ["Ga", 0.6654, 0.1661, 0.0519], ["Ga", 0.8336, 0.4979, 0.0532], ["Ga", 0.0011, 0.8338, 0.0537], ["Ga", 0.0004, 0.3338, 0.0528], ["N", 0.0, 0.5, 0.066], ["N", 0.1667, 0.8333, 0.066], ["N", 0.0, 0.0, 0.066], ["N", 0.1667, 0.3333, 0.066], ["N", 0.3333, 0.6667, 0.066], ["N", 0.3333, 0.1667, 0.066], ["N", 0.5, 0.5, 0.066], ["N", 0.6667, 0.8333, 0.066], ["N", 0.5, 0.0, 0.066], ["N", 0.6667, 0.3333, 0.066], ["N", 0.8333, 0.6667, 0.066], ["N", 0.8333, 0.1667, 0.066], ["Ga", 0.0, 0.5, 0.106], ["Ga", 0.1667, 0.8333, 0.106], ["Ga", 0.0, 0.0, 0.106], ["Ga", 0.1667, 0.3333, 0.106], ["Ga", 0.3333, 0.6667, 0.106], ["Ga", 0.3333, 0.1667, 0.106], ["Ga", 0.5, 0.5, 0.106], ["Ga", 0.6667, 0.8333, 0.106], ["Ga", 0.5, 0.0, 0.106], ["Ga", 0.6667, 0.3333, 0.106], ["Ga", 0.8333, 0.6667, 0.106], ["Ga", 0.8333, 0.1667, 0.106], ["N", 0.1667, 0.6667, 0.119], ["N", 0.3333, 1.0, 0.119], ["N", 0.1667, 0.1667, 0.119], ["N", 0.3333, 0.5, 0.119], ["N", 0.5, 0.8333, 0.119], ["N", 0.5, 0.3333, 0.119], ["N", 0.6667, 0.6667, 0.119], ["N", 0.8333, 1.0, 0.119], ["N", 0.6667, 0.1667, 0.119], ["N", 0.8333, 0.5, 0.119], ["N", 0.0, 0.8333, 0.119], ["N", 1.0, 0.3333, 0.119], ["Ga", 0.1667, 0.6667, 0.1589], ["Ga", 0.3333, 1.0, 0.1589], ["Ga", 0.1667, 0.1667, 0.1589], ["Ga", 0.3333, 0.5, 0.1589], ["Ga", 0.5, 0.8333, 0.1589], ["Ga", 0.5, 0.3333, 0.1589], ["Ga", 0.6667, 0.6667, 0.1589], ["Ga", 0.8333, 1.0, 0.1589], ["Ga", 0.6667, 0.1667, 0.1589], ["Ga", 0.8333, 0.5, 0.1589], ["Ga", 0.0, 0.8333, 0.1589], ["Ga", 1.0, 0.3333, 0.1589], ["N", 0.0, 0.5, 0.172], ["N", 0.1667, 0.8333, 0.172], ["N", 0.0, 0.0, 0.172], ["N", 0.1667, 0.3333, 0.172], ["N", 0.3333, 0.6667, 0.172], ["N", 0.3333, 0.1667, 0.172], ["N", 0.5, 0.5, 0.172], ["N", 0.6667, 0.8333, 0.172], ["N", 0.5, 0.0, 0.172], ["N", 0.6667, 0.3333, 0.172], ["N", 0.8333, 0.6667, 0.172], ["N", 0.8333, 0.1667, 0.172], ["Ga", 0.0, 0.5, 0.2119], ["Ga", 0.1667, 0.8333, 0.2119], ["Ga", 0.0, 0.0, 0.2119], ["Ga", 0.1667, 0.3333, 0.2119], ["Ga", 0.3333, 0.6667, 0.2119], ["Ga", 0.3333, 0.1667, 0.2119], ["Ga", 0.5, 0.5, 0.2119], ["Ga", 0.6667, 0.8333, 0.2119], ["Ga", 0.5, 0.0, 0.2119], ["Ga", 0.6667, 0.3333, 0.2119], ["Ga", 0.8333, 0.6667, 0.2119], ["Ga", 0.8333, 0.1667, 0.2119], ["N", 0.1667, 0.6667, 0.225], ["N", 0.3333, 1.0, 0.225], ["N", 0.1667, 0.1667, 0.225], ["N", 0.3333, 0.5, 0.225], ["N", 0.5, 0.8333, 0.225], ["N", 0.5, 0.3333, 0.225], ["N", 0.6667, 0.6667, 0.225], ["N", 0.8333, 1.0, 0.225], ["N", 0.6667, 0.1667, 0.225], ["N", 0.8333, 0.5, 0.225], ["N", 0.0, 0.8333, 0.225], ["N", 1.0, 0.3333, 0.225], ["H", 0.3333, 1.0, 0.2458], ["H", 0.1667, 0.1667, 0.2458], ["H", 0.3333, 0.5, 0.2458], ["H", 0.5, 0.8333, 0.2458], ["H", 0.6667, 0.6667, 0.2458], ["H", 0.6667, 0.1667, 0.2458], ["H", 0.8333, 0.5, 0.2458], ["H", 0.0, 0.8333, 0.2458], ["H", 1.0, 0.3333, 0.2458], ["O", 0.1079, 0.106, 0.7209], ["O", 0.521, 0.5409, 0.6093], ["Ge", 0.5022, 0.6789, 0.6221], ["O", 0.4667, 0.291, 0.8584], ["Ge", 0.6971, 0.8406, 0.7295], ["Ge", 0.169, 0.5, 0.9497], ["O", 0.6912, 0.3877, 0.9585], ["O", 0.6183, 0.889, 0.7957], ["O", 0.7371, 0.0416, 0.6525], ["O", 0.95, 0.3043, 0.6533], ["Ge", 0.7301, 0.5064, 0.6289], ["Ge", 0.602, 0.6099, 0.8986], ["O", 0.5921, 0.6603, 0.7177], ["Ge", 0.9935, 0.8331, 0.9513], ["Zr", 0.7657, 0.2402, 0.6325], ["O", 0.7306, 0.6549, 0.8751], ["Ge", 0.7991, 0.9192, 0.7924], ["O", 0.4638, 0.9374, 0.9623], ["O", 0.8353, 0.4592, 0.6495], ["Ge", 0.8046, 0.5494, 0.9367], ["O", 0.8756, 0.132, 0.702], ["O", 0.5213, 0.0366, 0.6101], ["Zr", 0.0901, 0.9218, 0.641], ["O", 0.9808, 0.9261, 0.8648], ["O", 0.9471, 0.951, 0.965], ["Zr", 0.0145, 0.3206, 0.832], ["O", 0.2815, 0.9973, 0.8359], ["O", 0.7316, 0.2512, 0.7036], ["O", 0.9212, 0.7495, 0.9205], ["Ge", 0.4742, 0.5324, 0.7418], ["Ge", 0.4283, 0.0861, 0.633], ["O", 0.1526, 0.8634, 0.9627], ["O", 0.4344, 0.8343, 0.8928], ["Zr", 0.3134, 0.8747, 0.8618], ["O", 0.6797, 0.2426, 0.8886], ["O", 0.9465, 0.4047, 0.8609], ["O", 0.8607, 0.0418, 0.8224], ["Ge", 0.8635, 0.3666, 0.8916], ["O", 0.47, 0.4594, 0.9634], ["O", 0.9471, 0.1581, 0.8683], ["O", 0.8973, 0.5776, 0.785], ["Ge", 0.5068, 0.3388, 0.9483], ["O", 0.3584, 0.1693, 0.6127], ["Ge", 0.8099, 0.9726, 0.627], ["O", 0.9346, 0.6568, 0.8398], ["O", 0.445, 0.2697, 0.9156], ["O", 0.6638, 0.4937, 0.8173], ["O", 0.6655, 0.0003, 0.9231], ["O", 0.208, 0.4068, 0.8592], ["O", 0.14, 0.8609, 0.608], ["O", 0.1548, 0.2294, 0.8195], ["O", 0.3242, 0.6512, 0.9627], ["O", 0.5799, 0.1584, 0.6563], ["O", 0.9667, 0.9882, 0.6113], ["Zr", 0.3407, 0.6157, 0.7991], ["Zr", 0.3532, 0.3614, 0.8395], ["Ge", 0.5209, 0.948, 0.8126], ["O", 0.9286, 0.3848, 0.7513], ["O", 0.5586, 0.706, 0.9187], ["O", 0.3676, 0.7861, 0.8235], ["Zr", 0.9404, 0.3548, 0.7121], ["O", 0.187, 0.0335, 0.7848], ["Ge", 0.5035, 0.2262, 0.8868], ["O", 0.1797, 0.2671, 0.9064], ["O", 0.6475, 0.5288, 0.6571], ["O", 0.1748, 0.3731, 0.6113], ["O", 0.3613, 0.6852, 0.609], ["O", 0.8288, 0.6505, 0.609], ["Ge", 0.1182, 0.1475, 0.7863], ["O", 0.914, 0.0229, 0.9186], ["O", 0.1418, 0.7751, 0.8804], ["Ge", 0.8659, 0.9795, 0.8547], ["O", 0.416, 0.2631, 0.8041], ["O", 0.9354, 0.2947, 0.9139], ["O", 0.6076, 0.9215, 0.7181], ["O", 0.8561, 0.1539, 0.9643], ["Ge", 0.8485, 0.399, 0.7799], ["O", 0.6637, 0.3066, 0.776], ["Zr", 0.6804, 0.699, 0.6744], ["O", 0.1295, 0.3719, 0.7136], ["Zr", 0.6131, 0.008, 0.8841], ["O", 0.0485, 0.055, 0.6655], ["O", 0.027, 0.5157, 0.9611], ["O", 0.7367, 0.8153, 0.7616], ["Zr", 0.9444, 0.7385, 0.8759], ["O", 0.9434, 0.4153, 0.6059], ["O", 0.4358, 0.4913, 0.8828], ["Ge", 0.3343, 0.0721, 0.8041], ["O", 0.644, 0.5144, 0.9227], ["O", 0.1352, 0.5854, 0.6456], ["O", 0.1541, 0.4851, 0.8096], ["O", 0.6643, 0.8506, 0.963], ["O", 0.2084, 0.2925, 0.7652], ["O", 0.703, 0.9035, 0.8696], ["Ge", 0.8331, 0.6379, 0.8117], ["O", 0.5196, 0.6995, 0.6574], ["Ge", 0.579, 0.39, 0.7889], ["Zr", 0.6662, 0.0719, 0.689], ["O", 0.4265, 0.0466, 0.8868], ["O", 0.8832, 0.5163, 0.9078], ["O", 0.2878, 0.9896, 0.6546], ["O", 0.1634, 0.3512, 0.9619], ["O", 0.9468, 0.0566, 0.7747], ["O", 0.2251, 0.542, 0.9147], ["O", 0.8738, 0.3084, 0.8064], ["O", 0.9963, 0.54, 0.6972], ["O", 0.4502, 0.0234, 0.7904], ["Ge", 0.9996, 0.5901, 0.6639], ["O", 0.4332, 0.5299, 0.8182], ["O", 0.8291, 0.7952, 0.8103], ["O", 0.3812, 0.3839, 0.7217], ["O", 0.8322, 0.8712, 0.7053], ["O", 0.8237, 0.127, 0.607], ["O", 0.8053, 0.8415, 0.6499], ["Ge", 0.9987, 0.1845, 0.9032], ["O", 0.6571, 0.8388, 0.6078], ["O", 0.42, 0.1825, 0.9667], ["O", 0.5762, 0.4987, 0.764], ["O", 0.9954, 0.744, 0.6626], ["O", 0.3914, 0.6049, 0.7603], ["O", 0.5617, 0.0287, 0.8441], ["Ge", 0.9737, 0.0481, 0.696], ["Ge", 0.0727, 0.4224, 0.6293], ["Ge", 0.2008, 0.2842, 0.729], ["O", 0.6644, 0.3447, 0.6104], ["Ge", 0.2638, 0.4391, 0.8934], ["O", 0.8639, 0.6626, 0.9662], ["Zr", 0.4743, 0.8125, 0.9358], ["Ge", 0.7977, 0.0023, 0.9461]]}, "definitions": "The barrier for holes is the channel's valence edge less the insulator's, and that for electrons is the insulator's conduction edge less the channel's. By our own rule, the glass's valence edge passes over one filled level for every 20 anions, which in oxides usually puts it 0.2 to 0.7 eV under the highest, and with nitrogen can put it further. Its conduction edge passes over up to as many empty levels that are spread over fewer than ten atoms.", "run_times": ["r²SCAN and HSE06 on the channel's crystal (4 atoms): 11 s on 16 vCPUs (Intel Xeon).", "melt, quench and vibrations of the glass with PET-MAD, 6 runs (111 atoms): 2,036 to 2,471 s each on 4 vCPUs (AMD EPYC).", "r²SCAN relaxation of the glass in the DFT code, 6 runs (111 atoms): 193 to 718 s each on 16 vCPUs (AMD EPYC, Intel Xeon).", "levels of the glass in the DFT code, once with HSE06 and twice with dielectric-dependent PBE0, 6 runs (111 atoms): 294 to 1,999 s each on 16 vCPUs (AMD EPYC, Intel Xeon).", "melt and quench of the insulator on the channel with PET-MAD, 10 runs (297 atoms): 1,372 to 2,050 s each on 16 vCPUs (AMD EPYC).", "r²SCAN relaxation of the stack in the DFT code, 10 runs (387 atoms): 404 to 2,737 s each on 16 vCPUs (AMD EPYC, Intel Xeon)."]}